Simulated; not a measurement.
{"formula": "BaLa2O4", "space_group": "Fd-3m", "property": "infrared spectrum", "method": {"name": "r²SCAN, from the harmonic vibrations at Γ and the Born charges", "program": "dft", "known_error": "In our tests of r²SCAN on 200 measured infrared and Raman lines of 41 crystals, half of the frequencies were within 1.6% and nine in ten within 7%, soft ones worst, but no intensity was compared with a measurement."}, "notes": ["By symmetry, the optical modes are A1g + Eg + 3T2g, seen in Raman spectra alone; 4T1u, seen in infrared spectra alone; and 2A2u + 2Eu + T1g + 2T2u, seen in neither.", "Only a few kinds of bond are examined in naming a mode's motion, so it may also stretch others.", "The lines are at their harmonic, transverse frequencies. Stability away from Γ wasn't calculated. Intensities are areas, averaged over directions and for a mole of the formula as it's written. A relative one has the largest as 100, and is null where symmetry forbids the line. Only the main shares of the kinetic energy are given.", "The remaining notes are on the crystal's structure and ground state.", "The gap in r²SCAN is typically 20 to 30% too narrow, by our tests."], "caution": "Some of these results are doubtful; see the notes after them.", "structure": {"origin_choice": 2, "cell": {"a": 10.492}, "sites": [["Ba", "8a", 0.125, 0.125, 0.125], ["La", "16d", 0.5, 0.5, 0.5], ["O", "32e", 0.2679, 0.2679, 0.2679]], "relaxed_in": "r²SCAN", "starting_structure": "a calculated one from the Materials Project"}, "values": {"infrared_active_lines": 4, "strongest_line_cm-1": 206, "its_intensity_km_per_mol": 2161, "total_intensity_km_per_mol": 5743, "highest_polar_longitudinal_frequency_cm-1": 492, "lines": [{"frequency_cm-1": 69, "symmetry": "T2u", "relative_intensity": null, "raman_active": false, "kinetic_energy": "La 95%"}, {"frequency_cm-1": 97, "symmetry": "T1u", "relative_intensity": 2, "raman_active": false, "kinetic_energy": "Ba 58%, La 36%"}, {"frequency_cm-1": 102, "symmetry": "T2g", "relative_intensity": null, "raman_active": true, "kinetic_energy": "Ba 98%"}, {"frequency_cm-1": 133, "symmetry": "Eu", "relative_intensity": null, "raman_active": false, "kinetic_energy": "La 99%"}, {"frequency_cm-1": 182, "symmetry": "T1u", "relative_intensity": 76, "raman_active": false, "kinetic_energy": "La 70%, O 21%"}, {"frequency_cm-1": 206, "symmetry": "T1u", "relative_intensity": 100, "raman_active": false, "kinetic_energy": "O 71%, La 25%", "motion": "stretches La–O"}, {"frequency_cm-1": 222, "symmetry": "T2u", "relative_intensity": null, "raman_active": false, "kinetic_energy": "O 95%", "motion": "stretches La–O"}, {"frequency_cm-1": 255, "symmetry": "A2u", "relative_intensity": null, "raman_active": false, "kinetic_energy": "La 100%"}, {"frequency_cm-1": 262, "symmetry": "T1g", "relative_intensity": null, "raman_active": false, "kinetic_energy": "O 100%", "motion": "stretches La–O"}, {"frequency_cm-1": 271, "symmetry": "Eg", "relative_intensity": null, "raman_active": true, "kinetic_energy": "O 100%", "motion": "stretches La–O"}, {"frequency_cm-1": 294, "symmetry": "Eu", "relative_intensity": null, "raman_active": false, "kinetic_energy": "O 99%", "motion": "stretches La–O"}, {"frequency_cm-1": 311, "symmetry": "T2g", "relative_intensity": null, "raman_active": true, "kinetic_energy": "O 98%", "motion": "stretches Ba–O and La–O"}, {"frequency_cm-1": 311, "symmetry": "T1u", "relative_intensity": 88, "raman_active": false, "kinetic_energy": "O 88%", "motion": "stretches Ba–O and La–O"}, {"frequency_cm-1": 411, "symmetry": "A2u", "relative_intensity": null, "raman_active": false, "kinetic_energy": "O 100%", "motion": "stretches Ba–O and La–O"}, {"frequency_cm-1": 457, "symmetry": "T2g", "relative_intensity": null, "raman_active": true, "kinetic_energy": "O 100%", "motion": "stretches La–O"}, {"frequency_cm-1": 488, "symmetry": "A1g", "relative_intensity": null, "raman_active": true, "kinetic_energy": "O 100%", "motion": "stretches Ba–O and La–O"}]}, "ground_state": {"method": "r²SCAN", "program": "dft", "energy_above_hull_meV_per_atom": 22, "magnetic_order": "none"}, "notes_on_the_results": {"notes": ["The second strongest line, at 311 cm⁻¹, is 88% as strong as the strongest, so a small error could make them change places.", "The Born charges, as means over directions and each element's atoms, are 2.70 for Ba, 3.84 for La and −2.60 for O. A line's dipole needn't follow from the mean Born charges, since their principal values run from 3.18 to 5.18 for La. A flat surface's strongest phonon polariton, at which the permittivity is −1, lies at 453 cm⁻¹.", "The remaining notes are on the crystal's structure and ground state.", "The crystal lies 22 meV per atom above another structure of this formula, one from the Materials Project in space group Pnma."]}, "run_times": {"this_property": ["r²SCAN DFPT Γ-point phonons, permittivity and Born charges with their ground state (14 atoms, 3×3×3 k-mesh, further k-points of its own for the field's response): 16 s on 16 vCPUs (AMD EPYC)."]}}